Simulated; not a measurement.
{"material": "amorphous Sc₀.₈Al₀.₂O₁.₂₉N₀.₁₄ on GaN", "family": "amorphous insulators on GaN and silicon carbide", "design": {"channel": "GaN", "host": "Sc", "guest": "Al", "share": 0.2, "nitrogen": 0.1}, "what": "one periodic stack of amorphous Sc₀.₈Al₀.₂O₁.₂₉N₀.₁₄ and GaN(0001), with two interfaces", "formula": "Al10Ga120Sc40H18N128O72", "method": "Quenched from the melt with the learned potential PET-MAD, and partly relaxed in r²SCAN with the channel's inner planes held. The barriers use this stack's line-up, HSE06 edges for the channel, and dielectric-dependent PBE0 edges for the vibrating glass. The channel is two mirrored halves, whose backs are capped with hydrogen and face each other across a gap.", "check_against_measurements": {"summary": "Barriers for holes were compared with 18 photoemission values from three groups, mostly of simple oxides on GaN. A change of insulator within one group's values was 0.63 eV off, against 1.03 eV for predicting no change, but among the metal oxides alone it was hardly better than predicting no change. Barriers for electrons failed the same check (1.6 eV off, no better than no change), and oxynitrides, the interface's own dipole and the other properties are unchecked.", "properties": {"barrier for holes": {"bar": "missed, with an error in a change of 0.63 eV, where 0.5 was allowed and predicting no change gives 1.03", "least_change_taken_as_resolved": "0.65 eV"}}, "failed": {"barrier for electrons": "an error in a change of 1.63 eV, against a bar of 0.50 and 1.60 for predicting no change"}}, "known_limit": "Against 12 measured cases on GaN and SiC, ten of this method's conduction edges were within about 0.8 eV, as often high as low. MgO's was about 3 eV too low, and that of an oxide of Al and Ti 1.5 eV too high. So a change in the barrier for electrons between insulators was no better than predicting none.", "caveats": ["By our own rule, a cell is partly crystallised if its cations' strongest Bragg peak is over half a perfect crystal's. Glassy ones have 0.15 to 0.4 of it, and some lie between.", "The hybrid's gaps of these glasses can miss those of real films by about 2 eV either way. Silica's is 9.9 eV against a measured 8.9 (Afanas'ev and Stesmans, 2000), and MgO's barriers on GaN are 2.3 eV for holes and 0.1 for electrons, against a measured 1.2 and 2.8 (Supardan and colleagues, 2019)."], "quench_ps": 13.8, "partly_crystallised": false, "strongest_bragg_peak_of_the_cations": 0.437, "barriers_ev": {"electrons": 1.409, "holes": 0.629}, "r2scan_gap_at_one_k_point_ev": 1.941, "largest_force_left_ev_angstrom": 0.091, "structure_from_learned_potential": {"lattice_angstrom": [[9.567, 5.524, 0.0], [-9.567, 5.524, 0.0], [0.0, 0.0, 46.629]], "sites_fractional": [["Ga", 0.9961, 0.493, 0.6013], ["Ga", 0.165, 0.8276, 0.5997], ["Ga", 0.9964, 0.9962, 0.6006], ["Ga", 0.1656, 0.3297, 0.6016], ["Ga", 0.333, 0.6615, 0.6017], ["Ga", 0.3333, 0.1652, 0.5992], ["Ga", 0.4989, 0.4933, 0.6025], ["Ga", 0.6627, 0.8288, 0.6009], ["Ga", 0.4963, 0.9939, 0.6018], ["Ga", 0.6634, 0.3309, 0.6015], ["Ga", 0.8321, 0.6619, 0.6016], ["Ga", 0.8316, 0.1635, 0.6014], ["N", 0.1644, 0.6595, 0.588], ["N", 0.332, 0.996, 0.5873], ["N", 0.1641, 0.1633, 0.5875], ["N", 0.3331, 0.4962, 0.5879], ["N", 0.4969, 0.8287, 0.5876], ["N", 0.4998, 0.33, 0.5867], ["N", 0.6652, 0.6631, 0.5879], ["N", 0.8299, 0.9963, 0.5877], ["N", 0.664, 0.1635, 0.5885], ["N", 0.8316, 0.4951, 0.5878], ["N", 0.9975, 0.8291, 0.5876], ["N", 0.9982, 0.329, 0.5878], ["Ga", 0.1665, 0.6653, 0.5459], ["Ga", 0.3337, 0.9996, 0.5456], ["Ga", 0.1663, 0.1666, 0.5457], ["Ga", 0.3337, 0.4997, 0.5462], ["Ga", 0.4995, 0.8327, 0.5459], ["Ga", 0.5005, 0.3336, 0.5455], ["Ga", 0.6663, 0.666, 0.5462], ["Ga", 0.8328, 0.9996, 0.5458], ["Ga", 0.6663, 0.1665, 0.5463], ["Ga", 0.8331, 0.4994, 0.546], ["Ga", 0.9992, 0.8325, 0.5458], ["Ga", 1.0, 0.3328, 0.546], ["N", 0.0, 0.5, 0.5323], ["N", 0.1667, 0.8333, 0.5323], ["N", 0.0, 0.0, 0.5323], ["N", 0.1667, 0.3333, 0.5323], ["N", 0.3333, 0.6667, 0.5323], ["N", 0.3333, 0.1667, 0.5323], ["N", 0.5, 0.5, 0.5323], ["N", 0.6667, 0.8333, 0.5323], ["N", 0.5, 0.0, 0.5323], ["N", 0.6667, 0.3333, 0.5323], ["N", 0.8333, 0.6667, 0.5323], ["N", 0.8333, 0.1667, 0.5323], ["Ga", 0.0, 0.5, 0.4903], ["Ga", 0.1667, 0.8333, 0.4903], ["Ga", 0.0, 0.0, 0.4903], ["Ga", 0.1667, 0.3333, 0.4903], ["Ga", 0.3333, 0.6667, 0.4903], ["Ga", 0.3333, 0.1667, 0.4903], ["Ga", 0.5, 0.5, 0.4903], ["Ga", 0.6667, 0.8333, 0.4903], ["Ga", 0.5, 0.0, 0.4903], ["Ga", 0.6667, 0.3333, 0.4903], ["Ga", 0.8333, 0.6667, 0.4903], ["Ga", 0.8333, 0.1667, 0.4903], ["N", 0.1667, 0.6667, 0.4766], ["N", 0.3333, 1.0, 0.4766], ["N", 0.1667, 0.1667, 0.4766], ["N", 0.3333, 0.5, 0.4766], ["N", 0.5, 0.8333, 0.4766], ["N", 0.5, 0.3333, 0.4766], ["N", 0.6667, 0.6667, 0.4766], ["N", 0.8333, 1.0, 0.4766], ["N", 0.6667, 0.1667, 0.4766], ["N", 0.8333, 0.5, 0.4766], ["N", 0.0, 0.8333, 0.4766], ["N", 1.0, 0.3333, 0.4766], ["Ga", 0.1667, 0.6667, 0.4346], ["Ga", 0.3333, 1.0, 0.4346], ["Ga", 0.1667, 0.1667, 0.4346], ["Ga", 0.3333, 0.5, 0.4346], ["Ga", 0.5, 0.8333, 0.4346], ["Ga", 0.5, 0.3333, 0.4346], ["Ga", 0.6667, 0.6667, 0.4346], ["Ga", 0.8333, 1.0, 0.4346], ["Ga", 0.6667, 0.1667, 0.4346], ["Ga", 0.8333, 0.5, 0.4346], ["Ga", 0.0, 0.8333, 0.4346], ["Ga", 1.0, 0.3333, 0.4346], ["N", 0.0, 0.5, 0.4209], ["N", 0.1667, 0.8333, 0.4209], ["N", 0.0, 0.0, 0.4209], ["N", 0.1667, 0.3333, 0.4209], ["N", 0.3333, 0.6667, 0.4209], ["N", 0.3333, 0.1667, 0.4209], ["N", 0.5, 0.5, 0.4209], ["N", 0.6667, 0.8333, 0.4209], ["N", 0.5, 0.0, 0.4209], ["N", 0.6667, 0.3333, 0.4209], ["N", 0.8333, 0.6667, 0.4209], ["N", 0.8333, 0.1667, 0.4209], ["Ga", 0.0, 0.5, 0.3789], ["Ga", 0.1667, 0.8333, 0.3789], ["Ga", 0.0, 0.0, 0.3789], ["Ga", 0.1667, 0.3333, 0.3789], ["Ga", 0.3333, 0.6667, 0.3789], ["Ga", 0.3333, 0.1667, 0.3789], ["Ga", 0.5, 0.5, 0.3789], ["Ga", 0.6667, 0.8333, 0.3789], ["Ga", 0.5, 0.0, 0.3789], ["Ga", 0.6667, 0.3333, 0.3789], ["Ga", 0.8333, 0.6667, 0.3789], ["Ga", 0.8333, 0.1667, 0.3789], ["N", 0.1667, 0.6667, 0.3652], ["N", 0.3333, 1.0, 0.3652], ["N", 0.1667, 0.1667, 0.3652], ["N", 0.3333, 0.5, 0.3652], ["N", 0.5, 0.8333, 0.3652], ["N", 0.5, 0.3333, 0.3652], ["N", 0.6667, 0.6667, 0.3652], ["N", 0.8333, 1.0, 0.3652], ["N", 0.6667, 0.1667, 0.3652], ["N", 0.8333, 0.5, 0.3652], ["N", 0.0, 0.8333, 0.3652], ["N", 1.0, 0.3333, 0.3652], ["H", 0.3333, 1.0, 0.3433], ["H", 0.1667, 0.1667, 0.3433], ["H", 0.3333, 0.5, 0.3433], ["H", 0.5, 0.8333, 0.3433], ["H", 0.6667, 0.6667, 0.3433], ["H", 0.6667, 0.1667, 0.3433], ["H", 0.8333, 0.5, 0.3433], ["H", 0.0, 0.8333, 0.3433], ["H", 1.0, 0.3333, 0.3433], ["Ga", 0.0031, 0.5076, 0.0002], ["Ga", 0.1719, 0.8394, 0.999], ["Ga", 0.0049, 0.0038, 0.0021], ["Ga", 0.1717, 0.3402, 0.0011], ["Ga", 0.3326, 0.667, 0.0003], ["Ga", 0.3424, 0.1732, 0.0001], ["Ga", 0.5026, 0.5062, 0.9997], ["Ga", 0.6674, 0.838, 0.9998], ["Ga", 0.5035, 0.0056, 0.9996], ["Ga", 0.6714, 0.3429, 0.0006], ["Ga", 0.8351, 0.6746, 0.9993], ["Ga", 0.8387, 0.1751, 0.9982], ["N", 0.1701, 0.6726, 0.0138], ["N", 0.3386, 0.0057, 0.0137], ["N", 0.173, 0.1726, 0.0139], ["N", 0.3374, 0.5045, 0.0145], ["N", 0.5005, 0.8369, 0.0133], ["N", 0.5051, 0.3417, 0.0141], ["N", 0.6676, 0.6725, 0.0136], ["N", 0.835, 0.005, 0.0132], ["N", 0.6708, 0.1734, 0.0131], ["N", 0.8365, 0.5081, 0.0138], ["N", 0.0038, 0.8365, 0.0139], ["N", 0.0037, 0.3391, 0.0138], ["Ga", 0.1671, 0.6676, 0.0555], ["Ga", 0.3341, 0.0005, 0.0554], ["Ga", 0.1681, 0.1678, 0.0558], ["Ga", 0.3342, 0.5006, 0.056], ["Ga", 0.5001, 0.8337, 0.0554], ["Ga", 0.5008, 0.3346, 0.0557], ["Ga", 0.6669, 0.6673, 0.0554], ["Ga", 0.8332, 0.0008, 0.0554], ["Ga", 0.6674, 0.1675, 0.0552], ["Ga", 0.8339, 0.5012, 0.0556], ["Ga", 0.0006, 0.833, 0.0556], ["Ga", 0.0, 0.3338, 0.0555], ["N", 0.0, 0.5, 0.0694], ["N", 0.1667, 0.8333, 0.0694], ["N", 0.0, 0.0, 0.0694], ["N", 0.1667, 0.3333, 0.0694], ["N", 0.3333, 0.6667, 0.0694], ["N", 0.3333, 0.1667, 0.0694], ["N", 0.5, 0.5, 0.0694], ["N", 0.6667, 0.8333, 0.0694], ["N", 0.5, 0.0, 0.0694], ["N", 0.6667, 0.3333, 0.0694], ["N", 0.8333, 0.6667, 0.0694], ["N", 0.8333, 0.1667, 0.0694], ["Ga", 0.0, 0.5, 0.1114], ["Ga", 0.1667, 0.8333, 0.1114], ["Ga", 0.0, 0.0, 0.1114], ["Ga", 0.1667, 0.3333, 0.1114], ["Ga", 0.3333, 0.6667, 0.1114], ["Ga", 0.3333, 0.1667, 0.1114], ["Ga", 0.5, 0.5, 0.1114], ["Ga", 0.6667, 0.8333, 0.1114], ["Ga", 0.5, 0.0, 0.1114], ["Ga", 0.6667, 0.3333, 0.1114], ["Ga", 0.8333, 0.6667, 0.1114], ["Ga", 0.8333, 0.1667, 0.1114], ["N", 0.1667, 0.6667, 0.1251], ["N", 0.3333, 1.0, 0.1251], ["N", 0.1667, 0.1667, 0.1251], ["N", 0.3333, 0.5, 0.1251], ["N", 0.5, 0.8333, 0.1251], ["N", 0.5, 0.3333, 0.1251], ["N", 0.6667, 0.6667, 0.1251], ["N", 0.8333, 1.0, 0.1251], ["N", 0.6667, 0.1667, 0.1251], ["N", 0.8333, 0.5, 0.1251], ["N", 0.0, 0.8333, 0.1251], ["N", 1.0, 0.3333, 0.1251], ["Ga", 0.1667, 0.6667, 0.1671], ["Ga", 0.3333, 1.0, 0.1671], ["Ga", 0.1667, 0.1667, 0.1671], ["Ga", 0.3333, 0.5, 0.1671], ["Ga", 0.5, 0.8333, 0.1671], ["Ga", 0.5, 0.3333, 0.1671], ["Ga", 0.6667, 0.6667, 0.1671], ["Ga", 0.8333, 1.0, 0.1671], ["Ga", 0.6667, 0.1667, 0.1671], ["Ga", 0.8333, 0.5, 0.1671], ["Ga", 0.0, 0.8333, 0.1671], ["Ga", 1.0, 0.3333, 0.1671], ["N", 0.0, 0.5, 0.1808], ["N", 0.1667, 0.8333, 0.1808], ["N", 0.0, 0.0, 0.1808], ["N", 0.1667, 0.3333, 0.1808], ["N", 0.3333, 0.6667, 0.1808], ["N", 0.3333, 0.1667, 0.1808], ["N", 0.5, 0.5, 0.1808], ["N", 0.6667, 0.8333, 0.1808], ["N", 0.5, 0.0, 0.1808], ["N", 0.6667, 0.3333, 0.1808], ["N", 0.8333, 0.6667, 0.1808], ["N", 0.8333, 0.1667, 0.1808], ["Ga", 0.0, 0.5, 0.2228], ["Ga", 0.1667, 0.8333, 0.2228], ["Ga", 0.0, 0.0, 0.2228], ["Ga", 0.1667, 0.3333, 0.2228], ["Ga", 0.3333, 0.6667, 0.2228], ["Ga", 0.3333, 0.1667, 0.2228], ["Ga", 0.5, 0.5, 0.2228], ["Ga", 0.6667, 0.8333, 0.2228], ["Ga", 0.5, 0.0, 0.2228], ["Ga", 0.6667, 0.3333, 0.2228], ["Ga", 0.8333, 0.6667, 0.2228], ["Ga", 0.8333, 0.1667, 0.2228], ["N", 0.1667, 0.6667, 0.2365], ["N", 0.3333, 1.0, 0.2365], ["N", 0.1667, 0.1667, 0.2365], ["N", 0.3333, 0.5, 0.2365], ["N", 0.5, 0.8333, 0.2365], ["N", 0.5, 0.3333, 0.2365], ["N", 0.6667, 0.6667, 0.2365], ["N", 0.8333, 1.0, 0.2365], ["N", 0.6667, 0.1667, 0.2365], ["N", 0.8333, 0.5, 0.2365], ["N", 0.0, 0.8333, 0.2365], ["N", 1.0, 0.3333, 0.2365], ["H", 0.3333, 1.0, 0.2584], ["H", 0.1667, 0.1667, 0.2584], ["H", 0.3333, 0.5, 0.2584], ["H", 0.5, 0.8333, 0.2584], ["H", 0.6667, 0.6667, 0.2584], ["H", 0.6667, 0.1667, 0.2584], ["H", 0.8333, 0.5, 0.2584], ["H", 0.0, 0.8333, 0.2584], ["H", 1.0, 0.3333, 0.2584], ["Al", 0.785, 0.3027, 0.8844], ["O", 0.1631, 0.8241, 0.6394], ["Sc", 0.0199, 0.3684, 0.9382], ["O", 0.6652, 0.8464, 0.9589], ["Al", 0.9184, 0.7847, 0.7741], ["O", 0.1876, 0.358, 0.961], ["O", 0.155, 0.0201, 0.9124], ["N", 0.4936, 0.4716, 0.6423], ["O", 0.6762, 0.521, 0.9152], ["O", 0.3948, 0.6902, 0.8443], ["O", 0.1524, 0.6482, 0.7456], ["Sc", 0.4566, 0.3239, 0.8241], ["O", 0.4964, 0.6465, 0.6893], ["Sc", 0.3589, 0.8549, 0.8369], ["O", 0.0573, 0.7653, 0.7885], ["O", 0.8113, 0.6321, 0.6407], ["O", 0.1985, 0.1378, 0.7467], ["Sc", 0.3263, 0.6578, 0.8848], ["Sc", 0.2131, 0.9792, 0.7795], ["O", 0.9964, 0.5097, 0.961], ["O", 0.1911, 0.8575, 0.9606], ["Sc", 0.8037, 0.5352, 0.8124], ["N", 0.6387, 0.3289, 0.8097], ["O", 0.8813, 0.3921, 0.9135], ["Sc", 0.1878, 0.1752, 0.9418], ["O", 0.7077, 0.5451, 0.6948], ["Al", 0.4889, 0.0294, 0.8809], ["O", 0.4745, 0.6573, 0.9152], ["O", 0.4381, 0.4678, 0.8016], ["O", 0.338, 0.4633, 0.7408], ["O", 0.6587, 0.8235, 0.6412], ["O", 0.2025, 0.4826, 0.9106], ["O", 0.9831, 0.9614, 0.7841], ["N", 0.9951, 0.7202, 0.9086], ["O", 0.3769, 0.6703, 0.783], ["O", 0.3806, 0.3347, 0.6902], ["O", 0.822, 0.3091, 0.6882], ["O", 0.9953, 0.9906, 0.6404], ["O", 0.869, 0.4964, 0.774], ["Al", 0.4713, 0.3002, 0.6598], ["O", 0.2935, 0.1526, 0.8057], ["N", 0.9681, 0.8075, 0.7358], ["O", 0.3288, 0.6591, 0.642], ["Sc", 0.4773, 0.8247, 0.9399], ["Sc", 0.6754, 0.6884, 0.9312], ["O", 0.6314, 0.8693, 0.7804], ["O", 0.3393, 0.2825, 0.8587], ["O", 0.821, 0.6813, 0.9601], ["O", 0.4975, 0.5138, 0.959], ["Sc", 0.5143, 0.3631, 0.9349], ["O", 0.6868, 0.1689, 0.7508], ["O", 0.8313, 0.1593, 0.6414], ["Sc", 0.215, 0.0758, 0.8477], ["O", 0.9895, 0.6636, 0.6888], ["O", 0.5024, 0.981, 0.6412], ["O", 0.0603, 0.138, 0.8572], ["O", 0.3142, 0.9691, 0.7436], ["Sc", 0.5119, 0.4815, 0.72], ["O", 0.523, 0.0076, 0.9596], ["Sc", 0.5664, 0.661, 0.7813], ["Sc", 0.1571, 0.8079, 0.7195], ["O", 0.3457, 0.9171, 0.7985], ["Sc", 0.2821, 0.3128, 0.7712], ["Sc", 0.6403, 0.1475, 0.665], ["Al", 0.0312, 0.7322, 0.8709], ["Al", 0.0551, 0.6083, 0.7777], ["O", 0.4633, 0.7939, 0.7308], ["O", 0.0303, 0.1759, 0.9132], ["O", 0.3369, 0.0026, 0.8612], ["Sc", 0.4487, 0.8665, 0.7685], ["Sc", 0.013, 0.2523, 0.8305], ["O", 0.9679, 0.1502, 0.6926], ["Sc", 0.3287, 0.4709, 0.6648], ["Sc", 0.7943, 0.1509, 0.7178], ["O", 0.6673, 0.3501, 0.9601], ["N", 0.6148, 0.1858, 0.8991], ["O", 0.3351, 0.3479, 0.9173], ["Sc", 0.6728, 0.1891, 0.9421], ["O", 0.9851, 0.4841, 0.6422], ["O", 0.1708, 0.9973, 0.6976], ["O", 0.648, 0.324, 0.6423], ["Sc", 0.1652, 0.9923, 0.6556], ["Sc", 0.1537, 0.6584, 0.6624], ["O", 0.0149, 0.018, 0.9626], ["O", 0.8047, 0.8783, 0.9096], ["Sc", 0.857, 0.0175, 0.9427], ["Al", 0.1133, 0.8627, 0.9301], ["Sc", 0.0028, 0.3196, 0.6674], ["O", 0.2899, 0.7818, 0.6914], ["O", 0.1674, 0.6884, 0.8628], ["Sc", 0.6566, 0.652, 0.6602], ["O", 0.8359, 0.0081, 0.7385], ["N", 0.8737, 0.3222, 0.8507], ["Al", 0.0372, 0.5144, 0.8465], ["O", 0.4963, 0.1826, 0.6855], ["N", 0.8463, 0.1859, 0.9573], ["Sc", 0.1971, 0.3167, 0.8846], ["O", 0.3405, 0.6534, 0.9607], ["O", 0.4208, 0.8638, 0.8996], ["N", 0.6627, 0.9921, 0.6901], ["O", 0.5018, 0.3223, 0.745], ["Sc", 0.8308, 0.0063, 0.7814], ["O", 0.6356, 0.6613, 0.7422], ["O", 0.043, 0.8875, 0.8572], ["O", 0.1705, 0.4919, 0.6884], ["Sc", 0.2824, 0.533, 0.8148], ["Sc", 0.6536, 0.829, 0.7205], ["Sc", 0.4777, 0.8273, 0.6691], ["Sc", 0.8308, 0.992, 0.6639], ["Sc", 0.9826, 0.9782, 0.8886], ["O", 0.5622, 0.0132, 0.8468], ["Sc", 0.8656, 0.555, 0.9344], ["O", 0.1591, 0.3376, 0.6411], ["O", 0.3605, 0.1995, 0.9608], ["Sc", 0.8234, 0.4851, 0.6667], ["Sc", 0.0211, 0.0168, 0.7241], ["Sc", 0.289, 0.6058, 0.7247], ["Sc", 0.6726, 0.3252, 0.7645], ["Al", 0.3404, 0.5068, 0.9389], ["O", 0.0973, 0.547, 0.8092], ["O", 0.9174, 0.5883, 0.848], ["O", 0.761, 0.6763, 0.7941], ["O", 0.8409, 0.1515, 0.8059], ["Al", 0.8636, 0.7063, 0.7055], ["O", 0.1521, 0.3275, 0.7975], ["O", 0.8099, 0.8243, 0.6905], ["O", 0.3319, 0.1613, 0.639], ["Sc", 0.3636, 0.15, 0.7184], ["O", 0.1574, 0.4347, 0.8531], ["Sc", 0.7018, 0.1863, 0.826]]}, "structure_after_r2scan": {"lattice_angstrom": [[9.567, 5.524, 0.0], [-9.567, 5.524, 0.0], [0.0, 0.0, 46.629]], "sites_fractional": [["Ga", 0.9949, 0.4916, 0.6016], ["Ga", 0.1641, 0.8262, 0.6003], ["Ga", 0.9959, 0.9947, 0.6009], ["Ga", 0.1643, 0.3281, 0.6018], ["Ga", 0.3318, 0.6598, 0.6019], ["Ga", 0.3322, 0.1634, 0.5996], ["Ga", 0.4975, 0.4913, 0.6028], ["Ga", 0.6619, 0.8273, 0.6013], ["Ga", 0.4955, 0.9923, 0.602], ["Ga", 0.662, 0.3291, 0.6018], ["Ga", 0.8308, 0.6601, 0.6019], ["Ga", 0.8307, 0.1618, 0.6017], ["N", 0.1634, 0.6584, 0.5883], ["N", 0.3311, 0.9945, 0.5876], ["N", 0.1634, 0.1619, 0.5876], ["N", 0.3318, 0.4945, 0.5881], ["N", 0.4961, 0.8272, 0.5878], ["N", 0.4986, 0.328, 0.5869], ["N", 0.6643, 0.6617, 0.5882], ["N", 0.8292, 0.9948, 0.588], ["N", 0.6632, 0.162, 0.5887], ["N", 0.8304, 0.4933, 0.588], ["N", 0.9968, 0.8275, 0.5879], ["N", 0.9971, 0.3277, 0.588], ["Ga", 0.1664, 0.6653, 0.5461], ["Ga", 0.3336, 0.9995, 0.5459], ["Ga", 0.1662, 0.1666, 0.5459], ["Ga", 0.3336, 0.4994, 0.5464], ["Ga", 0.4995, 0.8326, 0.5461], ["Ga", 0.5004, 0.3335, 0.5457], ["Ga", 0.6662, 0.6659, 0.5464], ["Ga", 0.8327, 0.9994, 0.5461], ["Ga", 0.6662, 0.1663, 0.5465], ["Ga", 0.8329, 0.4992, 0.5461], ["Ga", 0.9992, 0.8324, 0.546], ["Ga", 0.9999, 0.3328, 0.5462], ["N", 0.0, 0.5, 0.5323], ["N", 0.1667, 0.8333, 0.5323], ["N", 0.0, 0.0, 0.5323], ["N", 0.1667, 0.3333, 0.5323], ["N", 0.3333, 0.6667, 0.5323], ["N", 0.3333, 0.1667, 0.5323], ["N", 0.5, 0.5, 0.5323], ["N", 0.6667, 0.8333, 0.5323], ["N", 0.5, 0.0, 0.5323], ["N", 0.6667, 0.3333, 0.5323], ["N", 0.8333, 0.6667, 0.5323], ["N", 0.8333, 0.1667, 0.5323], ["Ga", 0.0, 0.5, 0.4903], ["Ga", 0.1667, 0.8333, 0.4903], ["Ga", 0.0, 0.0, 0.4903], ["Ga", 0.1667, 0.3333, 0.4903], ["Ga", 0.3333, 0.6667, 0.4903], ["Ga", 0.3333, 0.1667, 0.4903], ["Ga", 0.5, 0.5, 0.4903], ["Ga", 0.6667, 0.8333, 0.4903], ["Ga", 0.5, 0.0, 0.4903], ["Ga", 0.6667, 0.3333, 0.4903], ["Ga", 0.8333, 0.6667, 0.4903], ["Ga", 0.8333, 0.1667, 0.4903], ["N", 0.1667, 0.6667, 0.4766], ["N", 0.3333, 1.0, 0.4766], ["N", 0.1667, 0.1667, 0.4766], ["N", 0.3333, 0.5, 0.4766], ["N", 0.5, 0.8333, 0.4766], ["N", 0.5, 0.3333, 0.4766], ["N", 0.6667, 0.6667, 0.4766], ["N", 0.8333, 1.0, 0.4766], ["N", 0.6667, 0.1667, 0.4766], ["N", 0.8333, 0.5, 0.4766], ["N", 0.0, 0.8333, 0.4766], ["N", 1.0, 0.3333, 0.4766], ["Ga", 0.1667, 0.6667, 0.4346], ["Ga", 0.3333, 1.0, 0.4346], ["Ga", 0.1667, 0.1667, 0.4346], ["Ga", 0.3333, 0.5, 0.4346], ["Ga", 0.5, 0.8333, 0.4346], ["Ga", 0.5, 0.3333, 0.4346], ["Ga", 0.6667, 0.6667, 0.4346], ["Ga", 0.8333, 1.0, 0.4346], ["Ga", 0.6667, 0.1667, 0.4346], ["Ga", 0.8333, 0.5, 0.4346], ["Ga", 0.0, 0.8333, 0.4346], ["Ga", 1.0, 0.3333, 0.4346], ["N", 0.0, 0.5, 0.4209], ["N", 0.1667, 0.8333, 0.4209], ["N", 0.0, 0.0, 0.4209], ["N", 0.1667, 0.3333, 0.4209], ["N", 0.3333, 0.6667, 0.4209], ["N", 0.3333, 0.1667, 0.4209], ["N", 0.5, 0.5, 0.4209], ["N", 0.6667, 0.8333, 0.4209], ["N", 0.5, 0.0, 0.4209], ["N", 0.6667, 0.3333, 0.4209], ["N", 0.8333, 0.6667, 0.4209], ["N", 0.8333, 0.1667, 0.4209], ["Ga", 0.0, 0.5, 0.3789], ["Ga", 0.1667, 0.8333, 0.3789], ["Ga", 0.0, 0.0, 0.3789], ["Ga", 0.1667, 0.3333, 0.3789], ["Ga", 0.3333, 0.6667, 0.3789], ["Ga", 0.3333, 0.1667, 0.3789], ["Ga", 0.5, 0.5, 0.3789], ["Ga", 0.6667, 0.8333, 0.3789], ["Ga", 0.5, 0.0, 0.3789], ["Ga", 0.6667, 0.3333, 0.3789], ["Ga", 0.8333, 0.6667, 0.3789], ["Ga", 0.8333, 0.1667, 0.3789], ["N", 0.1667, 0.6667, 0.3652], ["N", 0.3333, 1.0, 0.3652], ["N", 0.1667, 0.1667, 0.3652], ["N", 0.3333, 0.5, 0.3652], ["N", 0.5, 0.8333, 0.3652], ["N", 0.5, 0.3333, 0.3652], ["N", 0.6667, 0.6667, 0.3652], ["N", 0.8333, 1.0, 0.3652], ["N", 0.6667, 0.1667, 0.3652], ["N", 0.8333, 0.5, 0.3652], ["N", 0.0, 0.8333, 0.3652], ["N", 1.0, 0.3333, 0.3652], ["H", 0.3333, 1.0, 0.3433], ["H", 0.1667, 0.1667, 0.3433], ["H", 0.3333, 0.5, 0.3433], ["H", 0.5, 0.8333, 0.3433], ["H", 0.6667, 0.6667, 0.3433], ["H", 0.6667, 0.1667, 0.3433], ["H", 0.8333, 0.5, 0.3433], ["H", 0.0, 0.8333, 0.3433], ["H", 1.0, 0.3333, 0.3433], ["Ga", 0.0026, 0.5078, 0.0003], ["Ga", 0.1714, 0.8395, 0.9991], ["Ga", 0.0046, 0.0038, 0.0022], ["Ga", 0.1714, 0.3406, 0.0013], ["Ga", 0.3323, 0.6671, 0.0006], ["Ga", 0.3418, 0.1734, 0.0003], ["Ga", 0.5022, 0.5064, 0.9999], ["Ga", 0.6673, 0.8381, 1.0], ["Ga", 0.503, 0.0053, 0.9998], ["Ga", 0.6703, 0.3426, 0.0008], ["Ga", 0.8343, 0.674, 0.9995], ["Ga", 0.8384, 0.1753, 0.9985], ["N", 0.1699, 0.6728, 0.0138], ["N", 0.3382, 0.0058, 0.0137], ["N", 0.1727, 0.1729, 0.0139], ["N", 0.3373, 0.5047, 0.0146], ["N", 0.5004, 0.8369, 0.0134], ["N", 0.5046, 0.342, 0.0142], ["N", 0.6674, 0.6726, 0.0137], ["N", 0.8351, 0.0051, 0.0133], ["N", 0.6701, 0.1734, 0.0133], ["N", 0.8359, 0.5079, 0.0139], ["N", 0.0034, 0.8364, 0.0139], ["N", 0.0038, 0.3398, 0.0139], ["Ga", 0.1671, 0.6676, 0.0555], ["Ga", 0.3339, 0.0005, 0.0554], ["Ga", 0.168, 0.1679, 0.0558], ["Ga", 0.3342, 0.5007, 0.056], ["Ga", 0.5, 0.8338, 0.0554], ["Ga", 0.5007, 0.3347, 0.0557], ["Ga", 0.6668, 0.6673, 0.0555], ["Ga", 0.8331, 0.0008, 0.0554], ["Ga", 0.6673, 0.1675, 0.0553], ["Ga", 0.8338, 0.5012, 0.0555], ["Ga", 0.0005, 0.833, 0.0556], ["Ga", 0.0001, 0.334, 0.0555], ["N", 0.0, 0.5, 0.0694], ["N", 0.1667, 0.8333, 0.0694], ["N", 0.0, 0.0, 0.0694], ["N", 0.1667, 0.3333, 0.0694], ["N", 0.3333, 0.6667, 0.0694], ["N", 0.3333, 0.1667, 0.0694], ["N", 0.5, 0.5, 0.0694], ["N", 0.6667, 0.8333, 0.0694], ["N", 0.5, 0.0, 0.0694], ["N", 0.6667, 0.3333, 0.0694], ["N", 0.8333, 0.6667, 0.0694], ["N", 0.8333, 0.1667, 0.0694], ["Ga", 0.0, 0.5, 0.1114], ["Ga", 0.1667, 0.8333, 0.1114], ["Ga", 0.0, 0.0, 0.1114], ["Ga", 0.1667, 0.3333, 0.1114], ["Ga", 0.3333, 0.6667, 0.1114], ["Ga", 0.3333, 0.1667, 0.1114], ["Ga", 0.5, 0.5, 0.1114], ["Ga", 0.6667, 0.8333, 0.1114], ["Ga", 0.5, 0.0, 0.1114], ["Ga", 0.6667, 0.3333, 0.1114], ["Ga", 0.8333, 0.6667, 0.1114], ["Ga", 0.8333, 0.1667, 0.1114], ["N", 0.1667, 0.6667, 0.1251], ["N", 0.3333, 1.0, 0.1251], ["N", 0.1667, 0.1667, 0.1251], ["N", 0.3333, 0.5, 0.1251], ["N", 0.5, 0.8333, 0.1251], ["N", 0.5, 0.3333, 0.1251], ["N", 0.6667, 0.6667, 0.1251], ["N", 0.8333, 1.0, 0.1251], ["N", 0.6667, 0.1667, 0.1251], ["N", 0.8333, 0.5, 0.1251], ["N", 0.0, 0.8333, 0.1251], ["N", 1.0, 0.3333, 0.1251], ["Ga", 0.1667, 0.6667, 0.1671], ["Ga", 0.3333, 1.0, 0.1671], ["Ga", 0.1667, 0.1667, 0.1671], ["Ga", 0.3333, 0.5, 0.1671], ["Ga", 0.5, 0.8333, 0.1671], ["Ga", 0.5, 0.3333, 0.1671], ["Ga", 0.6667, 0.6667, 0.1671], ["Ga", 0.8333, 1.0, 0.1671], ["Ga", 0.6667, 0.1667, 0.1671], ["Ga", 0.8333, 0.5, 0.1671], ["Ga", 0.0, 0.8333, 0.1671], ["Ga", 1.0, 0.3333, 0.1671], ["N", 0.0, 0.5, 0.1808], ["N", 0.1667, 0.8333, 0.1808], ["N", 0.0, 0.0, 0.1808], ["N", 0.1667, 0.3333, 0.1808], ["N", 0.3333, 0.6667, 0.1808], ["N", 0.3333, 0.1667, 0.1808], ["N", 0.5, 0.5, 0.1808], ["N", 0.6667, 0.8333, 0.1808], ["N", 0.5, 0.0, 0.1808], ["N", 0.6667, 0.3333, 0.1808], ["N", 0.8333, 0.6667, 0.1808], ["N", 0.8333, 0.1667, 0.1808], ["Ga", 0.0, 0.5, 0.2228], ["Ga", 0.1667, 0.8333, 0.2228], ["Ga", 0.0, 0.0, 0.2228], ["Ga", 0.1667, 0.3333, 0.2228], ["Ga", 0.3333, 0.6667, 0.2228], ["Ga", 0.3333, 0.1667, 0.2228], ["Ga", 0.5, 0.5, 0.2228], ["Ga", 0.6667, 0.8333, 0.2228], ["Ga", 0.5, 0.0, 0.2228], ["Ga", 0.6667, 0.3333, 0.2228], ["Ga", 0.8333, 0.6667, 0.2228], ["Ga", 0.8333, 0.1667, 0.2228], ["N", 0.1667, 0.6667, 0.2365], ["N", 0.3333, 1.0, 0.2365], ["N", 0.1667, 0.1667, 0.2365], ["N", 0.3333, 0.5, 0.2365], ["N", 0.5, 0.8333, 0.2365], ["N", 0.5, 0.3333, 0.2365], ["N", 0.6667, 0.6667, 0.2365], ["N", 0.8333, 1.0, 0.2365], ["N", 0.6667, 0.1667, 0.2365], ["N", 0.8333, 0.5, 0.2365], ["N", 0.0, 0.8333, 0.2365], ["N", 1.0, 0.3333, 0.2365], ["H", 0.3333, 1.0, 0.2584], ["H", 0.1667, 0.1667, 0.2584], ["H", 0.3333, 0.5, 0.2584], ["H", 0.5, 0.8333, 0.2584], ["H", 0.6667, 0.6667, 0.2584], ["H", 0.6667, 0.1667, 0.2584], ["H", 0.8333, 0.5, 0.2584], ["H", 0.0, 0.8333, 0.2584], ["H", 1.0, 0.3333, 0.2584], ["Al", 0.7841, 0.3046, 0.8845], ["O", 0.1643, 0.8228, 0.64], ["Sc", 0.0209, 0.3694, 0.9383], ["O", 0.6673, 0.8469, 0.9592], ["Al", 0.9188, 0.7828, 0.7746], ["O", 0.188, 0.3588, 0.9613], ["O", 0.1569, 0.0231, 0.9124], ["N", 0.4935, 0.4692, 0.6427], ["O", 0.6759, 0.5197, 0.9153], ["O", 0.3942, 0.6894, 0.8451], ["O", 0.1573, 0.6502, 0.7467], ["Sc", 0.4571, 0.3217, 0.8242], ["O", 0.496, 0.6447, 0.6894], ["Sc", 0.3582, 0.8533, 0.8378], ["O", 0.0583, 0.7654, 0.7893], ["O", 0.8111, 0.6304, 0.6409], ["O", 0.1994, 0.1364, 0.7471], ["Sc", 0.3271, 0.6584, 0.8856], ["Sc", 0.2151, 0.9777, 0.7799], ["O", 0.9962, 0.5099, 0.9612], ["O", 0.19, 0.8568, 0.9608], ["Sc", 0.8066, 0.5351, 0.8131], ["N", 0.6418, 0.3289, 0.81], ["O", 0.8819, 0.3932, 0.9134], ["Sc", 0.1877, 0.1762, 0.9421], ["O", 0.7086, 0.544, 0.695], ["Al", 0.4888, 0.029, 0.8816], ["O", 0.4759, 0.657, 0.9158], ["O", 0.4367, 0.4646, 0.802], ["O", 0.34, 0.4634, 0.7411], ["O", 0.6582, 0.821, 0.6416], ["O", 0.2046, 0.4833, 0.9112], ["O", 0.9823, 0.9605, 0.7833], ["N", 0.9939, 0.7252, 0.9089], ["O", 0.3763, 0.6657, 0.7841], ["O", 0.3808, 0.3332, 0.6903], ["O", 0.8209, 0.3066, 0.6882], ["O", 0.9958, 0.9896, 0.6407], ["O", 0.8722, 0.498, 0.7745], ["Al", 0.4706, 0.2974, 0.6601], ["O", 0.2944, 0.1508, 0.8062], ["N", 0.9687, 0.8042, 0.7362], ["O", 0.3276, 0.6557, 0.6421], ["Sc", 0.4795, 0.8243, 0.9402], ["Sc", 0.677, 0.6891, 0.9312], ["O", 0.6297, 0.8644, 0.7817], ["O", 0.3407, 0.2827, 0.859], ["O", 0.8188, 0.6786, 0.9605], ["O", 0.4975, 0.5133, 0.9594], ["Sc", 0.5137, 0.3624, 0.9352], ["O", 0.6975, 0.1739, 0.7521], ["O", 0.831, 0.1571, 0.6416], ["Sc", 0.2162, 0.0759, 0.8485], ["O", 0.9899, 0.6611, 0.6891], ["O", 0.5027, 0.9789, 0.6414], ["O", 0.0625, 0.1385, 0.858], ["O", 0.3143, 0.9674, 0.7438], ["Sc", 0.512, 0.4792, 0.7202], ["O", 0.5246, 0.0073, 0.96], ["Sc", 0.5669, 0.6569, 0.7818], ["Sc", 0.1582, 0.8064, 0.7199], ["O", 0.3455, 0.9152, 0.7991], ["Sc", 0.2821, 0.312, 0.7715], ["Sc", 0.6395, 0.1455, 0.6652], ["Al", 0.0319, 0.7328, 0.8714], ["Al", 0.0583, 0.6098, 0.7786], ["O", 0.4654, 0.7904, 0.7319], ["O", 0.03, 0.176, 0.9139], ["O", 0.3357, 0.0003, 0.8622], ["Sc", 0.4456, 0.858, 0.7698], ["Sc", 0.0131, 0.2502, 0.831], ["O", 0.9661, 0.1478, 0.6931], ["Sc", 0.3277, 0.4678, 0.6651], ["Sc", 0.7949, 0.1491, 0.718], ["O", 0.6657, 0.3486, 0.9605], ["N", 0.6148, 0.1865, 0.8995], ["O", 0.3356, 0.349, 0.9177], ["Sc", 0.6729, 0.1889, 0.9424], ["O", 0.9844, 0.4823, 0.6424], ["O", 0.1699, 0.9944, 0.6982], ["O", 0.6467, 0.3216, 0.6426], ["Sc", 0.1648, 0.9903, 0.6562], ["Sc", 0.1535, 0.6555, 0.6628], ["O", 0.0151, 0.0188, 0.9628], ["O", 0.8036, 0.8792, 0.9097], ["Sc", 0.8585, 0.0192, 0.9426], ["Al", 0.1167, 0.8661, 0.93], ["Sc", 0.0018, 0.3168, 0.6677], ["O", 0.2901, 0.7736, 0.6924], ["O", 0.1674, 0.6882, 0.8639], ["Sc", 0.6569, 0.65, 0.6605], ["O", 0.833, 0.004, 0.7387], ["N", 0.8742, 0.3218, 0.8511], ["Al", 0.0376, 0.5137, 0.8474], ["O", 0.4954, 0.1804, 0.6858], ["N", 0.8471, 0.187, 0.9577], ["Sc", 0.1975, 0.3162, 0.885], ["O", 0.3424, 0.6537, 0.9611], ["O", 0.4225, 0.8642, 0.9003], ["N", 0.6614, 0.9891, 0.6904], ["O", 0.502, 0.3205, 0.7454], ["Sc", 0.8279, 0.0027, 0.7816], ["O", 0.6367, 0.6584, 0.7425], ["O", 0.0428, 0.8869, 0.8572], ["O", 0.1691, 0.488, 0.6885], ["Sc", 0.2826, 0.5304, 0.8157], ["Sc", 0.6531, 0.8256, 0.7207], ["Sc", 0.4789, 0.8246, 0.6689], ["Sc", 0.8319, 0.9905, 0.6642], ["Sc", 0.9812, 0.9756, 0.8886], ["O", 0.5615, 0.0118, 0.8478], ["Sc", 0.867, 0.5569, 0.9343], ["O", 0.1582, 0.3355, 0.6412], ["O", 0.3595, 0.1996, 0.9612], ["Sc", 0.8229, 0.4827, 0.6669], ["Sc", 0.0198, 0.0128, 0.7252], ["Sc", 0.2905, 0.6058, 0.7243], ["Sc", 0.6762, 0.3275, 0.7649], ["Al", 0.3419, 0.507, 0.9392], ["O", 0.0993, 0.5487, 0.8103], ["O", 0.9172, 0.5866, 0.8493], ["O", 0.7618, 0.6754, 0.7948], ["O", 0.8387, 0.142, 0.808], ["Al", 0.8647, 0.7042, 0.7058], ["O", 0.1514, 0.3257, 0.7978], ["O", 0.8112, 0.8221, 0.6907], ["O", 0.3312, 0.1589, 0.6394], ["Sc", 0.3633, 0.1477, 0.719], ["O", 0.1562, 0.4336, 0.8539], ["Sc", 0.7018, 0.1833, 0.8266]]}, "definitions": "The barrier for holes is the channel's valence edge less the insulator's, and that for electrons is the insulator's conduction edge less the channel's. By our own rule, the glass's valence edge passes over one filled level for every 20 anions, which in oxides usually puts it 0.2 to 0.7 eV under the highest, and with nitrogen can put it further. Its conduction edge passes over up to as many empty levels that are spread over fewer than ten atoms.", "run_times": ["r²SCAN and HSE06 on the channel's crystal (4 atoms): 11 s on 16 vCPUs (Intel Xeon).", "melt, quench and vibrations of the glass with PET-MAD, 6 runs (109 atoms): 1,763 to 2,890 s each on 4 vCPUs (AMD EPYC).", "r²SCAN relaxation of the glass in the DFT code, 6 runs (109 atoms): 125 to 266 s each on 16 vCPUs (AMD EPYC, Intel Xeon).", "levels of the glass in the DFT code, once with HSE06 and twice with dielectric-dependent PBE0, 6 runs (109 atoms): 244 to 456 s each on 16 vCPUs (AMD EPYC, Intel Xeon).", "melt and quench of the insulator on the channel with PET-MAD, 10 runs (298 atoms): 784 to 1,813 s each on 16 vCPUs (AMD EPYC, Intel Xeon).", "r²SCAN relaxation of the stack in the DFT code, 10 runs (388 atoms): 378 to 785 s each on 16 vCPUs (AMD EPYC, Intel Xeon)."]}